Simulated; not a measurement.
{"series": "Guests put into the same voids of amorphous Ta₅₀Si₂₀N₃₀, in which only the guest changes", "guest": "B", "host": "amorphous Ta₅₀Si₂₀N₃₀", "what": "One extra B atom, put in turn into each cell's roomiest void and the roomiest that lies 4.5 Å or more from that, and the lowest way that was found out of the place in which it comes to rest. That can be the site of a host atom, which it has pushed away. These are single hops, often uphill or with neighbours moving too, and not a path across the film.", "method": "Plane-wave PAW DFT in our DFT code, in neutral cells at the host's own lattice, with a Gaussian smearing of 0.1 eV and no vibrational terms. r²SCAN relaxed the atoms to about 0.025 eV/Å, and ran climbing-image elastic bands to 0.06, at the one k-point (¼, ¼, ¼) and without the program's default test that a top has only one unstable direction. Its energies are single points with a search for lower electronic states, on a shifted 2×2×2 mesh, with a smooth cutoff centred on 510 eV, and are extrapolated to no smearing. PBEsol and RPBE have the same structures, scaled to the host's volume in that functional, with no relaxation or search of their own, so a very low barrier can come out negative. They start from r²SCAN's state, or for a foreign guest from V to Ni afresh, with a moment on it.", "search": "The learned potential PET-MAD-S 1.6 let the guest fall, up to six times, to any lower state that it found within 2 Å or behind a barrier under 0.3 eV. It then pulled it in up to 16 directions until it rested in a well 2 Å or more away, and relaxed up to six of those paths. r²SCAN ran up to four of the lowest. From r²SCAN's start, another learned potential then made bands to up to 32 points around the guest, and r²SCAN ran up to three of the lowest. Where r²SCAN met a lower start, both searches proposed again from there, for up to six rounds in all. r²SCAN's lowest band from the last start that moves the guest 1.8 Å or more is given, with any that ends in a well preferred.", "definitions": "The solution energy is the cell's with the guest, less the host's and that of an atom of the guest's element. Where the host relaxed to a lower state once the guest was taken out, that state is the reference (host_settled_by_eV). The barrier is the path's top over its start, and the top over the element is the sum of those two. Any settling of the glass along the path counts in its top and end. An element's reference is its crystal, relaxed in each functional: α-rhombohedral B. A rate is (kT/h) exp(−barrier/kT), with that prefactor assumed, for a guest that is already at the start. It ignores the hop back, and so is no rate of diffusion. Neighbours lie within 0.45 Å of the sum of the two covalent radii. Charges and volumes are Bader's, and are null where the program warned of unstable basins at or beside the guest, and for Be, whose charges proved erratic. Moments are Hirshfeld's, and in a host that is otherwise no magnet a small one on the cell alone may be an artefact. atoms_near lists those within 3.6 Å of the guest, by their x, y and z from it in Å. band is at the one k-point, and gives each image's distance of the guest from its start in Å, and its energy in eV. Of the other bands, an unfinished one was usually stopped as too high, so its top is no saddle, and one to no well ends under 0.05 eV below its top. band's_warnings are the program's own codes. estimated_change_at_a_relaxed_volume_eV comes from the pressures and the bulk modulus, and isn't included in any value.", "lab_check": "This missed its check. It rests on three loose measurements of Cu's activation energy, with a mark of 25% on average. The last probably includes the energy of solution, and our mean top over the element is 58% under it. We found no value that we could use for amorphous Ta–N, Ta–Si–N, Ti–Si–N, W–N or a carbide. In 32 scored cases in metallic glasses the same barrier was on average 53% off, and too low in all. So these single hops' barriers and rates shouldn't be taken for those of long-range diffusion. No solution energy was checked.", "known_errors": "Sites differ, so in nitrides and carbides a case's mean solution energy has a standard error of about 0.24 eV (34% of its typical size), and its mean barrier one of 0.23 eV (18%). In other hosts those are 0.16 eV (26%) and 0.18 eV (16%). A missed path leaves a barrier too high, and a missed site leaves a solution energy too high and usually its barrier too low. A settling of the glass that no run exposed counts as binding, and leaves a solution energy too low. The later rounds of the search lowered the first round's top by over 0.1 eV in 161 of 791 voids. In 5% of hops the motion across the top is chiefly the host's, so the barrier of the guest's own step may differ. In 15 cases, a search twice as hard from another seed moved 90 solution energies by a mean of 0.24 eV (31% of their mean size): 22 down and 14 up by over 0.1 eV, and at worst by 2.0. It moved 88 barriers by a mean of 0.29 eV (22% of their mean size): 22 down and 24 up by over 0.1 eV, and at worst by 2.5. It moved those 15 cases' mean barriers by a mean of 0.16 eV (12% of their mean size). Going from the one k-point to the mesh moved 1309 barriers of voids and vacancies by a mean of 0.05 eV (5% of their mean size), and a 3×3×3 mesh then moved 16 voids' barriers by a mean of 0.02 eV (1% of their mean size). VASP's r²SCAN, on the same structures, differed from 23 barriers by a mean of 0.005 eV (0.5% of their mean size). The test of a top's order left 13 voids' barriers unchanged, 12 of them in metallic glasses. Three more, in trial cells of nitrides, gave no comparison, as the repeat found a lower start. No larger cell was tried.", "the_host": {"cells": "3 periodic cells with no surface, chosen from four or five for a low energy and no strong Bragg peak, though so small a cell can be partly ordered or demixed. Learned potentials quenched them from the melt (NEP89, under 1 GPa, at about 9, 30 and 100 K/ps), with springs to keep hot anions from pairing. The learned PET-MAD-S 1.6 annealed each briefly and kept whichever of 750 or more local disturbances, swaps of unlike atoms among them, lowered it, and r²SCAN relaxed it to about zero stress. Such a glass can still settle further, and a deposited film can be more porous, less pure or crystalline.", "atoms_in_a_cell": {"N": 33, "Si": 22, "Ta": 55}, "in_r²SCAN_without_spin": {"density_g_cm3": 12.28, "one_cell's_rough_bulk_modulus_GPa": 220, "states_at_the_Fermi_level_per_eV_and_atom": 0.37, "mean_Bader_charges_e": {"N": -1.72, "Si": -0.85, "Ta": 1.37}}}, "over_the_voids": {"solution_energy_eV": {"count": 6, "mean": {"r²SCAN": 0.39, "PBEsol": 0.29, "RPBE": 0.41}, "r²SCAN's_range": [-0.46, 0.96], "r²SCAN's_standard_error": 0.22, "methods'_agreement_beyond_0.05_eV": {"on_each_member's_sign": {"agree": 5, "disagree": 0, "too_close_to_tell": 1}, "on_each_pair's_order": {"agree": 13, "disagree": 2}}}, "barrier_eV": {"count": 6, "mean": {"r²SCAN": 0.95, "PBEsol": 0.95, "RPBE": 0.86}, "r²SCAN's_range": [0.56, 1.3], "r²SCAN's_standard_error": 0.12, "methods'_agreement_beyond_0.05_eV": {"on_each_member's_sign": {"agree": 6, "disagree": 0}, "on_each_pair's_order": {"agree": 11, "disagree": 3, "too_close_to_tell": 1}}}, "top_over_the_element_eV": {"count": 6, "mean": {"r²SCAN": 1.34, "PBEsol": 1.25, "RPBE": 1.27}, "r²SCAN's_range": [0.68, 1.88], "r²SCAN's_standard_error": 0.18, "methods'_agreement_beyond_0.05_eV": {"on_each_member's_sign": {"agree": 6, "disagree": 0}, "on_each_pair's_order": {"agree": 12, "disagree": 2, "too_close_to_tell": 1}}}}, "voids": [{"cell": 1, "solution_energy_eV": {"r²SCAN": -0.06, "PBEsol": -0.03, "RPBE": -0.08}, "barrier_eV": {"r²SCAN": 1.15, "PBEsol": 1.08}, "top_over_the_element_eV": {"r²SCAN": 1.09, "PBEsol": 1.05, "RPBE": 1.14}, "end_over_start_eV": {"r²SCAN": 0.18, "PBEsol": 0.08, "RPBE": 0.25}, "log10_of_the_hop's_rate_per_s": {"100 °C": {"r²SCAN": -2.6, "PBEsol": -1.7, "RPBE": -3.6, "spread": 1.9}, "400 °C": {"r²SCAN": 4.6, "PBEsol": 5.1, "RPBE": 4.0, "spread": 1.1}}, "in_r²SCAN": {"start's_distance_from_the_void_Å": 0.7, "at_the_start": {"neighbours": {"Si": {"count": 3, "shortest_Å": 2.18, "mean_Å": 2.26}, "Ta": {"count": 4, "shortest_Å": 2.27, "mean_Å": 2.44}}, "charge_e": -1.27, "volume_Å³": 11.9, "moment_μB": 0.0, "atoms_near": "Si -1.58 -1.50 -0.05; Si 1.20 0.99 1.57; Ta -0.21 2.24 -0.32; Si -0.67 -0.55 -2.23; Ta 0.55 -1.57 1.73; Ta -1.62 0.58 1.78; Ta 1.76 0.49 -1.87; Si 2.54 -1.10 0.00; N -1.88 2.21 -1.57; N 0.96 2.52 -1.98; N -1.72 2.74 1.14"}, "host_atoms_displaced_over_1_Å_at_the_start": {}, "rise_in_the_cell's_pressure_on_insertion_GPa": 0.57, "estimated_change_at_a_relaxed_volume_eV": {"solution_energy": 0.0, "barrier": 0.0}, "at_the_top": {"neighbours": {"Si": {"count": 3, "shortest_Å": 1.97, "mean_Å": 2.01}, "Ta": {"count": 2, "shortest_Å": 2.37, "mean_Å": 2.58}}, "charge_e": -2.03, "volume_Å³": 15.2, "moment_μB": 0.0, "atoms_near": "Si -0.89 1.31 -1.17; Si 1.24 -1.54 0.30; Si -1.53 0.18 1.37; Ta 0.85 -0.32 -2.19; Ta 1.64 2.20 -0.47; Si 2.68 0.66 1.33; Ta 0.60 0.22 3.02; Ta -2.65 -0.60 -1.54; Ta -0.56 -2.91 -1.17; Si -0.15 -2.20 2.58; N 2.59 0.98 -2.00; Si -2.78 -1.78 1.08"}, "moving_most_across_the_top": "the guest", "at_the_end": {"neighbours": {"Si": {"count": 4, "shortest_Å": 2.03, "mean_Å": 2.13}, "Ta": {"count": 3, "shortest_Å": 2.35, "mean_Å": 2.41}}, "charge_e": -1.87, "volume_Å³": 12.7, "moment_μB": 0.0}, "jump_Å": 3.05, "neighbours_left_behind": 5, "other_atoms_that_moved_over_1_Å": [], "band": [[0.0, 0.0], [0.2, 0.18], [0.1, 0.23], [0.7, 0.4], [1.4, 0.58], [1.6, 0.57], [1.8, 0.72], [2.2, 1.18], [2.8, 0.54], [3.0, 0.46], [3.0, 0.38]], "other_bands'_tops_eV": ["1.23", "1.23", "1.67", "1.67 (unfinished)", "1.83 (unfinished)"], "moved_with_spin": false, "rise_in_the_cell's_pressure_from_start_to_top_GPa": -0.2}}, {"cell": 1, "solution_energy_eV": {"r²SCAN": 0.51, "PBEsol": 0.4, "RPBE": 0.56}, "end_over_start_eV": {"PBEsol": 0.3, "RPBE": 0.04}, "log10_of_the_hop's_rate_per_s": {"100 °C": {"r²SCAN": 3.3, "PBEsol": 4.4, "RPBE": 6.9, "spread": 3.6}, "400 °C": {"r²SCAN": 7.8, "PBEsol": 8.4, "RPBE": 9.8, "spread": 2.0}}, "in_r²SCAN": {"start's_distance_from_the_void_Å": 0.5, "at_the_start": {"neighbours": {"Si": {"count": 2, "shortest_Å": 2.08, "mean_Å": 2.14}, "Ta": {"count": 7, "shortest_Å": 2.43, "mean_Å": 2.63}}, "charge_e": -1.42, "volume_Å³": 12.4, "moment_μB": 0.0}, "host_atoms_displaced_over_1_Å_at_the_start": {}, "rise_in_the_cell's_pressure_on_insertion_GPa": 0.15, "estimated_change_at_a_relaxed_volume_eV": {"solution_energy": 0.0, "barrier": -0.02}, "at_the_top": {"neighbours": {"N": {"count": 1, "shortest_Å": 2.0, "mean_Å": 2.0}, "Si": {"count": 1, "shortest_Å": 2.11, "mean_Å": 2.11}, "Ta": {"count": 6, "shortest_Å": 2.3, "mean_Å": 2.54}}, "charge_e": -1.12, "volume_Å³": 11.4, "moment_μB": 0.0, "atoms_near": "N -0.14 1.97 0.32; Si 1.57 -1.36 0.36; Ta -0.48 1.42 -1.74; Ta -2.20 0.60 0.54; Ta 0.15 -0.29 2.33; Ta 1.97 1.28 0.32; N -2.40 0.55 -1.58; Ta -0.93 -2.73 0.52; Ta 2.09 -0.47 -2.02; Si 0.35 -2.43 -1.74; N -1.74 0.70 2.65; N 0.61 0.28 -3.19; Ta -1.38 -0.95 -2.87; N -0.79 -2.21 2.54; Ta -0.58 2.60 2.32"}, "moving_most_across_the_top": "the guest", "at_the_end": {"neighbours": {"N": {"count": 1, "shortest_Å": 1.45, "mean_Å": 1.45}, "Ta": {"count": 5, "shortest_Å": 2.24, "mean_Å": 2.31}}, "charge_e": -0.2, "volume_Å³": 8.7, "moment_μB": 0.0}, "jump_Å": 2.08, "neighbours_left_behind": 5, "other_atoms_that_moved_over_1_Å": ["N 1.4"], "band": [[0.0, 0.0], [0.1, 0.34], [0.2, 0.35], [0.9, 0.61], [1.3, 0.34], [1.7, 0.26], [2.1, 0.03], [2.1, 0.06]], "band's_warnings": ["neb_end_point"], "other_bands'_tops_eV": ["1.54", "0.51 (to no well)", "0.82 (unfinished)", "0.82 (unfinished)", "0.85 (unfinished)", "1.49 (unfinished)"], "moved_with_spin": false, "rise_in_the_cell's_pressure_from_start_to_top_GPa": 0.97}}, {"cell": 2, "doubts": ["Some of these results are doubtful; see the notes after them."], "solution_energy_eV": {"r²SCAN": -0.46, "PBEsol": -0.67, "RPBE": -0.44}, "barrier_eV": {"r²SCAN": 1.15, "PBEsol": 1.5, "RPBE": 1.21}, "top_over_the_element_eV": {"r²SCAN": 0.68, "PBEsol": 0.83, "RPBE": 0.77}, "end_over_start_eV": {"r²SCAN": 1.01, "PBEsol": 1.11, "RPBE": 1.04}, "log10_of_the_hop's_rate_per_s": {"100 °C": {"r²SCAN": -2.6, "PBEsol": -7.3, "RPBE": -3.4, "spread": 4.7}, "400 °C": {"r²SCAN": 4.6, "PBEsol": 1.9, "RPBE": 4.1, "spread": 2.7}}, "host_settled_by_eV": {"r²SCAN": 0.65}, "in_r²SCAN": {"start's_distance_from_the_void_Å": 1.2, "at_the_start": {"neighbours": {"N": {"count": 1, "shortest_Å": 1.49, "mean_Å": 1.49}, "Ta": {"count": 5, "shortest_Å": 2.33, "mean_Å": 2.45}}, "charge_e": -0.1, "volume_Å³": 9.4, "moment_μB": 0.0}, "host_atoms_displaced_over_1_Å_at_the_start": {"N": 1}, "rise_in_the_cell's_pressure_on_insertion_GPa": 0.04, "estimated_change_at_a_relaxed_volume_eV": {"solution_energy": 0.0, "barrier": -0.02}, "at_the_top": {"neighbours": {"N": {"count": 1, "shortest_Å": 1.49, "mean_Å": 1.49}, "Si": {"count": 1, "shortest_Å": 1.96, "mean_Å": 1.96}, "Ta": {"count": 4, "shortest_Å": 2.27, "mean_Å": 2.43}}, "charge_e": -0.47, "volume_Å³": 10.5, "moment_μB": 0.0}, "moving_most_across_the_top": "the guest", "at_the_end": {"neighbours": {"N": {"count": 1, "shortest_Å": 1.52, "mean_Å": 1.52}, "Si": {"count": 1, "shortest_Å": 1.97, "mean_Å": 1.97}, "Ta": {"count": 5, "shortest_Å": 2.32, "mean_Å": 2.4}}, "charge_e": -0.74, "volume_Å³": 10.2, "moment_μB": 0.0}, "jump_Å": 2.2, "neighbours_left_behind": 3, "other_atoms_that_moved_over_1_Å": [], "band": [[0.0, 0.0], [0.5, 0.16], [1.5], [2.0, 1.09], [2.2, 0.86], [2.2, 0.92], [2.2, 1.07]], "band's_warnings": ["neb_end_point"], "other_bands'_tops_eV": ["1.42 (unfinished)", "1.97 (unfinished)", "2.04 (unfinished)", "2.06 (unfinished)"], "moved_with_spin": false, "rise_in_the_cell's_pressure_from_start_to_top_GPa": 0.73}, "notes_on_the_results": {"doubts": ["The host settled by 0.7 eV around this guest, so its cell is no longer quite the one that other guests met."]}}, {"cell": 2, "doubts": ["Some of these results are doubtful; see the notes after them."], "solution_energy_eV": {"r²SCAN": 0.84, "PBEsol": 0.77, "RPBE": 0.8}, "barrier_eV": {"r²SCAN": 0.56, "PBEsol": 0.61, "RPBE": 0.52}, "top_over_the_element_eV": {"r²SCAN": 1.41, "PBEsol": 1.38, "RPBE": 1.32}, "end_over_start_eV": {"r²SCAN": 0.1, "PBEsol": -0.11, "RPBE": 0.06}, "log10_of_the_hop's_rate_per_s": {"100 °C": {"r²SCAN": 5.3, "PBEsol": 4.7, "RPBE": 5.9, "spread": 1.2}, "400 °C": {"r²SCAN": 8.9, "PBEsol": 8.6, "RPBE": 9.3, "spread": 0.7}}, "in_r²SCAN": {"start's_distance_from_the_void_Å": 2.2, "at_the_start": {"neighbours": {"N": {"count": 2, "shortest_Å": 1.48, "mean_Å": 1.48}, "Ta": {"count": 5, "shortest_Å": 2.27, "mean_Å": 2.56}}, "charge_e": 1.05, "volume_Å³": 5.3, "moment_μB": 0.0, "atoms_near": "N -0.23 1.43 0.28; N -0.51 -0.56 -1.28; Ta 0.30 -1.41 1.76; Ta 1.88 1.29 0.84; Ta -1.15 1.42 -1.70; Si 2.16 -1.27 -0.06; Ta -0.88 1.21 2.32; Ta -0.03 -2.74 -0.77; N -1.69 -0.79 2.16; Ta 0.90 -0.67 -2.91; N 2.66 -0.78 -1.70; N -2.67 1.77 1.23; Ta -2.46 -2.31 0.93; Ta -2.32 -1.67 -2.08; Ta -1.31 3.28 0.53; N -0.12 1.25 -3.35; N -0.40 -3.35 1.23"}, "host_atoms_displaced_over_1_Å_at_the_start": {}, "rise_in_the_cell's_pressure_on_insertion_GPa": 0.84, "estimated_change_at_a_relaxed_volume_eV": {"solution_energy": -0.02, "barrier": -0.02}, "at_the_top": {"neighbours": {"N": {"count": 1, "shortest_Å": 1.44, "mean_Å": 1.44}, "Si": {"count": 1, "shortest_Å": 1.99, "mean_Å": 1.99}, "Ta": {"count": 5, "shortest_Å": 2.33, "mean_Å": 2.41}}, "charge_e": -0.47, "volume_Å³": 9.4, "moment_μB": 0.0, "atoms_near": "N -1.10 -0.26 -0.89; Si 1.76 -0.90 0.24; Ta -0.25 -0.93 2.12; Ta 1.13 1.67 1.18; Ta 0.55 -0.34 -2.29; Ta -0.51 -2.32 -0.37; N -0.84 2.08 0.89; Ta -1.55 1.77 -1.10; N 2.76 -0.68 -1.27; N -2.19 -0.26 2.49; N -0.66 1.66 -2.86; N -0.94 -2.87 1.64; Ta -2.88 -1.23 -1.65; Ta -1.46 1.72 2.80"}, "moving_most_across_the_top": "N, 3.1 Å from the guest", "at_the_end": {"neighbours": {"N": {"count": 2, "shortest_Å": 1.49, "mean_Å": 1.5}, "Ta": {"count": 4, "shortest_Å": 2.36, "mean_Å": 2.45}}, "charge_e": 0.8, "volume_Å³": 6.9, "moment_μB": 0.0}, "jump_Å": 3.49, "neighbours_left_behind": 6, "other_atoms_that_moved_over_1_Å": [], "band": [[0.0, 0.0], [0.5, 0.4], [0.8, 0.54], [1.0, 0.07], [1.3, 0.38], [1.6, 0.31], [2.8, -0.75], [3.6, -1.34], [3.6, -0.82], [3.5, 0.48], [3.5, 0.09]], "band's_warnings": ["neb_end_point"], "other_bands'_tops_eV": ["1.04", "1.04 (unfinished)", "1.41 (unfinished)", "1.41 (unfinished)"], "moved_with_spin": false, "rise_in_the_cell's_pressure_from_start_to_top_GPa": 0.38}, "notes_on_the_results": {"doubts": ["Between its ends the band dips 1.3 eV below both, so the barrier isn't that of leaving the lowest state on the way."]}}, {"cell": 3, "solution_energy_eV": {"r²SCAN": 0.96, "PBEsol": 0.6, "RPBE": 0.94}, "barrier_eV": {"r²SCAN": 0.81, "PBEsol": 0.68, "RPBE": 0.73}, "top_over_the_element_eV": {"r²SCAN": 1.77, "PBEsol": 1.28, "RPBE": 1.68}, "end_over_start_eV": {"r²SCAN": -0.9, "PBEsol": -0.4, "RPBE": -0.8}, "log10_of_the_hop's_rate_per_s": {"100 °C": {"r²SCAN": 1.9, "PBEsol": 3.7, "RPBE": 3.0, "spread": 1.8}, "400 °C": {"r²SCAN": 7.1, "PBEsol": 8.0, "RPBE": 7.7, "spread": 0.9}}, "in_r²SCAN": {"start's_distance_from_the_void_Å": 1.2, "at_the_start": {"neighbours": {"N": {"count": 2, "shortest_Å": 1.49, "mean_Å": 1.52}, "Si": {"count": 1, "shortest_Å": 2.32, "mean_Å": 2.32}, "Ta": {"count": 5, "shortest_Å": 2.32, "mean_Å": 2.51}}, "charge_e": 0.86, "volume_Å³": 6.2, "moment_μB": 0.0, "atoms_near": "N -0.32 0.90 -1.14; N 0.16 0.72 1.36; Ta -1.97 -0.52 -1.10; Si 0.24 -1.97 -1.21; Ta 0.55 2.37 0.06; Ta -0.49 -1.18 2.07; Ta 1.52 0.20 -1.96; N 1.34 -1.97 1.52; Ta -1.92 1.48 1.55; Si 2.92 1.10 0.06; N -1.67 2.82 -0.05; Ta 2.69 -2.16 -0.08; N -2.46 -0.39 2.41; Ta -0.64 1.66 -3.10"}, "host_atoms_displaced_over_1_Å_at_the_start": {}, "rise_in_the_cell's_pressure_on_insertion_GPa": 0.11, "estimated_change_at_a_relaxed_volume_eV": {"solution_energy": 0.0, "barrier": 0.0}, "at_the_top": {"neighbours": {"N": {"count": 1, "shortest_Å": 1.52, "mean_Å": 1.52}, "Ta": {"count": 5, "shortest_Å": 2.32, "mean_Å": 2.58}}, "charge_e": 0.38, "volume_Å³": 7.6, "moment_μB": 0.0}, "moving_most_across_the_top": "the guest", "at_the_end": {"neighbours": {"Si": {"count": 1, "shortest_Å": 2.08, "mean_Å": 2.08}, "Ta": {"count": 5, "shortest_Å": 2.2, "mean_Å": 2.27}}, "charge_e": -1.7, "volume_Å³": 11.8, "moment_μB": 0.0}, "jump_Å": 3.48, "neighbours_left_behind": 7, "other_atoms_that_moved_over_1_Å": [], "band": [[0.0, 0.0], [0.6, 0.84], [1.1, 0.45], [1.1, 0.43], [1.6, 0.7], [1.8, 0.36], [2.1, 0.5], [2.8, 0.21], [3.1, -0.17], [3.3, -0.32], [3.5, -0.95]], "other_bands'_tops_eV": ["0.84", "0.92", "1.19", "1.26 (unfinished)", "1.57 (unfinished)"], "moved_with_spin": false, "rise_in_the_cell's_pressure_from_start_to_top_GPa": -0.15}}, {"cell": 3, "solution_energy_eV": {"r²SCAN": 0.58, "PBEsol": 0.7, "RPBE": 0.64}, "barrier_eV": {"r²SCAN": 1.3, "PBEsol": 1.23, "RPBE": 1.05}, "top_over_the_element_eV": {"r²SCAN": 1.88, "PBEsol": 1.93, "RPBE": 1.69}, "end_over_start_eV": {"r²SCAN": -0.17, "PBEsol": -0.32, "RPBE": -0.27}, "log10_of_the_hop's_rate_per_s": {"100 °C": {"r²SCAN": -4.7, "PBEsol": -3.8, "RPBE": -1.3, "spread": 3.4}, "400 °C": {"r²SCAN": 3.4, "PBEsol": 3.9, "RPBE": 5.3, "spread": 1.9}}, "in_r²SCAN": {"start's_distance_from_the_void_Å": 2.6, "at_the_start": {"neighbours": {"N": {"count": 1, "shortest_Å": 1.47, "mean_Å": 1.47}, "Si": {"count": 1, "shortest_Å": 1.91, "mean_Å": 1.91}, "Ta": {"count": 6, "shortest_Å": 2.26, "mean_Å": 2.54}}, "charge_e": -0.67, "volume_Å³": 9.7, "moment_μB": 0.0}, "host_atoms_displaced_over_1_Å_at_the_start": {}, "rise_in_the_cell's_pressure_on_insertion_GPa": 0.86, "estimated_change_at_a_relaxed_volume_eV": {"solution_energy": -0.02, "barrier": -0.05}, "at_the_top": {"neighbours": {"Si": {"count": 1, "shortest_Å": 1.99, "mean_Å": 1.99}, "Ta": {"count": 4, "shortest_Å": 2.17, "mean_Å": 2.25}}, "charge_e": -1.44, "volume_Å³": 11.7, "moment_μB": 0.0}, "moving_most_across_the_top": "the guest", "at_the_end": {"neighbours": {"Si": {"count": 2, "shortest_Å": 2.13, "mean_Å": 2.15}, "Ta": {"count": 5, "shortest_Å": 2.26, "mean_Å": 2.4}}, "charge_e": -1.55, "volume_Å³": 12.1, "moment_μB": 0.0}, "jump_Å": 2.62, "neighbours_left_behind": 5, "other_atoms_that_moved_over_1_Å": [], "band": [[0.0, 0.0], [0.2, 0.41], [0.7, 1.17], [1.0, 1.22], [1.6, 0.83], [2.0, 0.47], [2.5, 0.07], [2.6, -0.11], [2.6, -0.29]], "other_bands'_tops_eV": ["1.22", "1.35", "1.34 (unfinished)", "1.37 (unfinished)", "1.40 (unfinished)"], "moved_with_spin": false, "rise_in_the_cell's_pressure_from_start_to_top_GPa": 0.91}}], "run_times": ["a search for paths on the learned potential PET-MAD-S 1.6 (111 atoms): 3,929 s on 16 vCPUs (AMD EPYC).", "r²SCAN relaxations and elastic bands in our DFT code, for a guest in a void, 13 runs (111 atoms): 55 to 212 s each on one H100.", "searches for saddles and their ends with a learned potential, and not DFT, 6 runs (111 atoms): 88 to 203 s each on one shared H100.", "searches for lower electronic states, and single points in r²SCAN, PBEsol and RPBE, in our DFT code, 7 runs (110 to 111 atoms): 42 to 124 s each on one H100.", "a search for paths on the learned potential PET-MAD-S 1.6 (111 atoms): 1,539 s on 4 vCPUs (Intel Xeon).", "r²SCAN relaxation of an element's crystal in our DFT code (12 atoms): 8 s on 8 vCPUs (AMD EPYC).", "PBEsol relaxation of an element's crystal in our DFT code (12 atoms): 7 s on 8 vCPUs (AMD EPYC).", "RPBE relaxation of an element's crystal in our DFT code (12 atoms): 7 s on 8 vCPUs (AMD EPYC).", "searches for lower electronic states, and single points in r²SCAN, PBEsol and RPBE, in our DFT code, 3 runs (110 atoms): 40 to 50 s each on one H200."]}